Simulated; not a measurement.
{"film": "amorphous In–Ga–Zn oxide (In:Ga:Zn = 2:2:1)", "defect": "none", "method": "Plane-wave PAW DFT in VASP 6.6.1, with the potentials In_d, Ga_d_GW, Zn, O and H, at 450 eV, in a periodic amorphous cell of about 72 metal atoms, made self-consistent at the one k-point (¼, ¼, ¼). Each run begins with a rough one in PBEsol, which in a charged cell gives a BRMIX warning, as it starts from neutral atoms. Every run is a single point at a structure that r²SCAN relaxed in our DFT code, in a cell that a learned potential had quenched. r²SCAN and LAK are meta-GGAs, and HSE06 is a screened hybrid. A shift is a core electron's binding energy, as XPS sees it, less its element's mean in the perfect cell. An initial-state shift has no hole, and is that of the depth of r²SCAN's 1s level, for the metals too. A shift with the hole comes from the cost in total energy of taking an electron from one atom's O 1s, In 3d, Ga 2p or Zn 2p shell and out of the cell, while the valence electrons relax, without spin, and the atoms and the other core electrons are held. That cost less the 1s level's depth is set against its mean over eight O, or two atoms of that metal, drawn at random from the perfect cell, and the difference is added to the initial-state shift. So a cell's drawn atoms of one element have the same mean shift in every method, and the methods' agreement on the metals is partly by construction. The crystals were relaxed in r²SCAN in VASP, and then run likewise. In, Ga and Zn count as bonded to O within 2.65, 2.35 and 2.5 Å, and to H within 2.45, 2.2 and 2.25, and H to O within 1.3.", "film's_making": "The film is modelled by 8 cubic, periodic and stoichiometric cells of 168 atoms, with no surface and no hydrogen of their own. A learned potential cooled each from a melt, at 10 K/ps from 1,900 to 700 K, at no pressure. r²SCAN relaxed the cells to zero pressure, though a cube keeps a shear stress of about 1 GPa, and aged them: it put a vacancy (neutral, and +2) or a proton at each O, or a hydride beside each metal atom, relaxed, undid that and relaxed again, and kept any form that was over 0.04 eV lower with no O–O or metal–metal bond. A wider search can still find lower ones. A sputtered or ALD film isn't made so, and its structure may differ.", "known_errors": "An initial-state shift can have the wrong sign beside a defect: in our first 450 or so defects, r²SCAN's hole added 0.4 to 1.0 eV at a hydroxyl, and took 0.3 to 1.0 eV from a metal with trapped electrons, 0.2 ± 0.1 from a hydride's metal and 0.1 ± 0.2 from an O beside a vacancy. Beside a charged defect that was alone, with no free carriers, the shifts would be roughly 0.2 eV higher for each positive charge and lower for each negative one, which can be 100% of them, and that isn't added. The few drawn atoms leave the zero of the shifts with a hole unsure by about 0.04 eV, or 8% of a shift of 0.5 eV. In five defects' cells, a cutoff of 600 eV or four k-points moved r²SCAN's shifts by at most 0.01 eV, or 2% of their mean size. Between gases, such shifts were within about 5% of those of PySCF with all electrons, though each metal had only two or three gases. No larger cell was tried, and no second code has repeated a film.", "lab_check": "Against hydroxyls' measured O 1s shifts in eight crystalline hydroxides and oxyhydroxides, r²SCAN's were 14% (0.16 eV) off on average, mostly too small, which passes our bar of 25%. LAK's and HSE06's were 12% off. In amorphous InGaZnO₄, ZnGa₂O₄ and ZnAl₂O₄, seven separations of O 1s from a metal's line, less the same in that metal's own oxide, were 92% (0.23 eV) off in r²SCAN, which misses that bar, though the sources themselves scatter by 0.1 to 0.3 eV. The shifts of metal–metal bonds in GaSe and InSe had the right sign and were 33% too small, but are too few for a test. No shift at a vacancy or a hydride was checked.", "series": "XPS shifts: perfect cells of amorphous In–Ga–Zn oxide (In:Ga:Zn = 2:2:1)", "cell": {"name": "cell 2", "atoms": "In28 Ga28 Zn14 O98", "side_Å": 12.9, "film's_density_g/cm³": 5.88}, "atoms": [{"line": "In 3d of atom 22", "neighbours": "O at 2.05, 2.11, 2.20, 2.22, 2.31 and 2.31 Å; nearest metal Ga at 2.94 Å", "initial-state_shift_in_r²SCAN_eV": -0.43, "shift_with_the_hole_eV": {"r²SCAN": -0.4, "LAK": -0.42, "HSE06": -0.42}}, {"line": "In 3d of atom 25", "neighbours": "O at 2.11, 2.15, 2.16, 2.18 and 2.18 Å; nearest metal Ga at 3.06 Å", "initial-state_shift_in_r²SCAN_eV": 0.39, "shift_with_the_hole_eV": {"r²SCAN": 0.36, "LAK": 0.38, "HSE06": 0.38}}, {"line": "Ga 2p of atom 41", "neighbours": "O at 1.88, 1.88, 1.88, 2.05 and 2.10 Å; nearest metal Zn at 2.95 Å", "initial-state_shift_in_r²SCAN_eV": 0.09, "shift_with_the_hole_eV": {"r²SCAN": 0.05, "LAK": 0.08, "HSE06": 0.05}}, {"line": "Ga 2p of atom 55", "neighbours": "O at 1.79, 1.82, 1.83 and 1.92 Å; nearest metal Zn at 2.89 Å", "initial-state_shift_in_r²SCAN_eV": -0.15, "shift_with_the_hole_eV": {"r²SCAN": -0.11, "LAK": -0.14, "HSE06": -0.11}}, {"line": "Zn 2p of atom 60", "neighbours": "O at 1.88, 1.93, 1.95 and 2.12 Å; nearest metal Zn at 2.90 Å", "initial-state_shift_in_r²SCAN_eV": -0.25, "shift_with_the_hole_eV": {"r²SCAN": -0.27, "LAK": -0.28, "HSE06": -0.28}}, {"line": "Zn 2p of atom 64", "neighbours": "O at 1.89, 1.95, 1.98 and 2.22 Å; nearest metal In at 3.14 Å", "initial-state_shift_in_r²SCAN_eV": -0.21, "shift_with_the_hole_eV": {"r²SCAN": -0.18, "LAK": -0.17, "HSE06": -0.18}}, {"line": "O 1s of atom 75", "neighbours_(and_how_many_O_each_metal_has)": "Ga at 1.86 Å (4 O), Zn at 2.01 Å (4 O), In at 2.11 Å (6 O)", "initial-state_shift_in_r²SCAN_eV": -0.24, "shift_with_the_hole_eV": {"r²SCAN": -0.3, "LAK": -0.31, "HSE06": -0.3}}, {"line": "O 1s of atom 99", "neighbours_(and_how_many_O_each_metal_has)": "Zn at 1.89 Å (4 O), In at 2.05 Å (5 O), In at 2.07 Å (6 O)", "initial-state_shift_in_r²SCAN_eV": -0.71, "shift_with_the_hole_eV": {"r²SCAN": -0.75, "LAK": -0.76, "HSE06": -0.76}}, {"line": "O 1s of atom 112", "neighbours_(and_how_many_O_each_metal_has)": "Ga at 1.83 Å (4 O), In at 2.24 Å (6 O), In at 2.24 Å (6 O)", "initial-state_shift_in_r²SCAN_eV": 0.13, "shift_with_the_hole_eV": {"r²SCAN": 0.01, "LAK": 0.03, "HSE06": 0.02}}, {"line": "O 1s of atom 130", "neighbours_(and_how_many_O_each_metal_has)": "Ga at 1.87 Å (4 O), Ga at 1.87 Å (5 O), Ga at 1.90 Å (5 O)", "initial-state_shift_in_r²SCAN_eV": 0.6, "shift_with_the_hole_eV": {"r²SCAN": 0.91, "LAK": 0.93, "HSE06": 0.93}}, {"line": "O 1s of atom 137", "neighbours_(and_how_many_O_each_metal_has)": "In at 2.07 Å (5 O), In at 2.09 Å (6 O), In at 2.12 Å (6 O)", "initial-state_shift_in_r²SCAN_eV": -0.63, "shift_with_the_hole_eV": {"r²SCAN": -0.81, "LAK": -0.83, "HSE06": -0.81}}, {"line": "O 1s of atom 141", "neighbours_(and_how_many_O_each_metal_has)": "Ga at 1.84 Å (4 O), Zn at 1.94 Å (4 O), Ga at 1.97 Å (5 O)", "initial-state_shift_in_r²SCAN_eV": -0.3, "shift_with_the_hole_eV": {"r²SCAN": -0.16, "LAK": -0.15, "HSE06": -0.18}}, {"line": "O 1s of atom 146", "neighbours_(and_how_many_O_each_metal_has)": "Ga at 1.86 Å (5 O), Ga at 1.88 Å (4 O), Zn at 2.13 Å (5 O)", "initial-state_shift_in_r²SCAN_eV": -0.74, "shift_with_the_hole_eV": {"r²SCAN": -0.6, "LAK": -0.59, "HSE06": -0.62}}, {"line": "O 1s of atom 161", "neighbours_(and_how_many_O_each_metal_has)": "In at 2.09 Å (6 O), In at 2.14 Å (6 O), In at 2.15 Å (5 O), Zn at 2.15 Å (5 O)", "initial-state_shift_in_r²SCAN_eV": 0.16, "shift_with_the_hole_eV": {"r²SCAN": -0.04, "LAK": -0.05, "HSE06": -0.01}}], "initial-state_shifts_of_all_its_atoms_in_r²SCAN_eV": {"In": {"atoms": 28, "standard_deviation": 0.29, "least": -0.57, "most": 0.72, "mean_by_neighbours,_where_three_or_more_have_them": {"the 14 with 5 O": 0.12, "the 11 with 6 O": -0.16}}, "Ga": {"atoms": 28, "standard_deviation": 0.24, "least": -0.38, "most": 0.55, "mean_by_neighbours,_where_three_or_more_have_them": {"the 21 with 4 O": 0.03, "the 7 with 5 O": -0.09}}, "Zn": {"atoms": 14, "standard_deviation": 0.25, "least": -0.29, "most": 0.45, "mean_by_neighbours,_where_three_or_more_have_them": {"the 11 with 4 O": -0.08, "the 3 with 5 O": 0.28}}, "O": {"atoms": 98, "standard_deviation": 0.36, "least": -1.02, "most": 0.96, "mean_by_neighbours,_where_three_or_more_have_them": {"the 8 with Ga2Zn": -0.03, "the 6 with Ga3": 0.41, "the 14 with In2Ga": -0.1, "the 3 with In2Ga2": 0.2, "the 13 with In2GaZn": 0.22, "the 4 with In2Zn": -0.51, "the 5 with In3": -0.36, "the 4 with In3Zn": 0.01, "the 14 with InGa2": -0.02, "the 11 with InGaZn": -0.02, "the 5 with InGaZn2": 0.21}}}, "mean_binding_energy_of_O_1s_less_a_metal_line's,_less_the_same_in_its_crystalline_oxide_eV": {"In 3d, against In₂O₃": {"r²SCAN": 0.11, "LAK": 0.11, "HSE06": 0.09}, "Ga 2p, against β-Ga₂O₃": {"r²SCAN": -0.29, "LAK": -0.27, "HSE06": -0.29}, "Zn 2p, against ZnO": {"r²SCAN": -0.22, "LAK": -0.17, "HSE06": -0.17}}, "mean_seconds_for_one_hole_on_16_vCPUs,_with_the_last_two_starting_from_r²SCAN's_orbitals": {"the start in PBEsol": 243, "r²SCAN": 433, "LAK": 530, "HSE06": 2571}, "run_times": ["r²SCAN ground state, with core levels and field gradients, in VASP (168 atoms): 610 s on 16 vCPUs (Intel Xeon).", "single points with a core hole in r²SCAN, then LAK, then HSE06, in VASP, 14 runs (168 atoms): 2,460 to 5,283 s each on 16 vCPUs (AMD EPYC, Intel Xeon).", "LAK ground state, with core levels and field gradients, in VASP (168 atoms): 528 s on 16 vCPUs (Intel Xeon).", "HSE06 ground state, with core levels and field gradients, in VASP (168 atoms): 3,518 s on 16 vCPUs (Intel Xeon)."]}